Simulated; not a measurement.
{"formula": "CaLa3Bi2", "space_group": "P-4m2", "property": "magnetic moments under pressure", "method": {"name": "r²SCAN+rVV10, from cells of slightly less and more volume with the shape and atoms relaxed, at 0 K", "program": "dft", "known_error": "In our tests of r²SCAN on three strongly magnetic metals, the net moment's fall with pressure was within 12% of the measured one in two of them, but three times too small in YFe₂, and in 29 crystals whose d ln m/d ln V was 1 or more, another meta-GGA found no magnetic order in half, and typically differed by a factor of two in the rest."}, "notes": ["The values leave out spin–orbit coupling."], "caution": "The crystal's structure or ground state is in some doubt; see the notes after the results.", "values": {"log_moment_slope_with_log_volume": 0.64, "hydrostatic_bulk_modulus_GPa": 47.6}, "structure": {"cell": {"a": 4.722, "c": 9.175}, "sites": [["Ca", "1a", 0, 0, 0], ["La", "1b", 0.5, 0.5, 0], ["La", "2g", 0, 0.5, 0.3556], ["Bi", "2g", 0, 0.5, 0.7242]], "relaxed_in": "r²SCAN+rVV10", "starting_structure": "a calculated one from the Alexandria database"}, "ground_state": {"method": "r²SCAN+rVV10", "program": "dft", "energy_above_hull_meV_per_atom": 83, "magnetic_order": "antiferromagnetic"}, "notes_on_the_results": {"notes": ["With 2% less and more volume (steps of 0.02 in ln V), and the shape and atoms relaxed, in the same magnetic order, the pressure changes by +0.99 and −0.91 GPa, which is a bulk modulus of 47.6 GPa. Each 1% of volume changes a by 0.35% and c by 0.30%.", "The integral of the spin density's size, which is 0.25 μB per atom, changes by −1.35% when squeezed and by +1.23% when stretched, so d ln m/d ln V is 0.64.", "The remaining notes are on the crystal's structure and ground state.", "Only some starts reach its moments, and DFT often gives such a metal moments that the real one lacks, so this one's may not be real."]}, "run_times": {"this_property": ["r²SCAN+rVV10 relaxation in a fixed cell, 5 runs (12 atoms, 256 k-points, spin-polarised): from 51 s (2 steps) to 1.8 min (3 steps) on 16 vCPUs (Intel Xeon), summing to 6.6 min."]}}